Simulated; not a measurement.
{"formula": "CrOSe", "space_group": "C2/m", "property": "relaxed structure and formation energy", "method": {"name": "r²SCAN", "program": "dft", "known_error": "On oxides and halides in our tests, it missed measured formation enthalpies by 0.07 eV per atom and volumes by 1% on average. Its competing phases and elements may have used any of our builds. Put on one zero, their energies agreed within 0.13 meV per atom in nine of ten, but about one magnetic run in fifty ended in another state."}, "notes": ["A learned potential took the relaxation's first steps, and DFT finished it. No distortion of lower symmetry was looked for, except any that an order of spins or orbitals brings, so the crystal may be unstable against one.", "The hull is built from a list of measured and predicted phases of these elements, in the same method. Most of those were relaxed by a learned potential and then loosely by DFT, which in a few left the potential's cell as it was.", "In our tests the cohesive energies of 22 transition metals missed by 0.4 eV per atom on average, and a compound carries its elements' errors in proportion.", "Our list of phases has no other structure of this formula, so none was compared.", "r²SCAN can choose the wrong magnetic order, or give one to a crystal that really has none."], "caution": "Some of these results are doubtful; see the notes after them.", "structure": {"cell": {"a": 14.544, "b": 3.382, "c": 3.894, "beta": 102.95}, "sites": [["Cr", "4i", 0.1925, 0, 0.1993], ["O", "4i", 0.2216, 0, 0.7265], ["Se", "4i", 0.431, 0, 0.7735]], "relaxed_in": "r²SCAN", "before_relaxation": {"source": "a calculated one from the Alexandria database", "space_group": "C2/m", "cell": {"a": 14.814, "b": 3.447, "c": 3.974, "beta": 103.99}, "sites": [["Cr", "4i", 0.1917, 0, 0.198], ["O", "4i", 0.2217, 0, 0.7258], ["Se", "4i", 0.4328, 0, 0.7669]]}}, "values": {"formation_energy_eV_per_atom": -1.395, "energy_above_hull_meV_per_atom": 190, "cohesive_energy_eV_per_atom": 4.35, "band_gap_eV": 1.21, "gap_is_direct": false, "least_direct_gap_eV": 1.46, "density_g_per_cm3": 5.23, "volume_Å3_per_atom": 15.55, "magnetic_order": "antiferromagnetic", "kind_of_order_is_decided_in_this_method": true, "net_moment_μB_per_formula_unit": 0.0, "dimensions_of_bonding": 3, "is_polar": false, "nearest_neighbours_Å": {"Cr–O": 1.98, "Se–Se": 2.36}, "neighbours": {"Cr": "4 O (1 at 1.98, 1 at 2.00 and 2 at 2.08 Å) and 2 Se at 2.49 Å [CrO₄Se₂ octahedron, angles 82 to 110°]", "O": "4 Cr (1 at 1.98, 1 at 2.00 and 2 at 2.08 Å)", "Se": "1 Se at 2.36 Å and 2 Cr at 2.49 Å"}, "shortest_distances_of_other_pairs_Å": {"Cr–Cr": 3.04}, "lowest_mixture_of_other_formulas": [{"formula": "Cr2O3", "space_group": "R-3c", "share_of_atoms": 0.556, "formation_energy_eV_per_atom": -2.435, "structure_is_from": "the Materials Project"}, {"formula": "Cr2Se3", "space_group": "R-3", "share_of_atoms": 0.278, "formation_energy_eV_per_atom": -0.834, "structure_is_from": "the Materials Project"}, {"formula": "Se", "share_of_atoms": 0.167}], "energy_above_that_mixture_meV_per_atom": 190}, "notes_on_the_results": {"notes": ["Through its 4 O and 2 Se, Cr shares edges with 6 Cr, and corners with 2 Cr (Cr–O–Cr 156°).", "The formation energy is relative to antiferromagnetic bcc Cr, O₂ molecules and trigonal Se.", "The relaxed crystal is itself among the listed phases, one from Alexandria.", "The band gap is indirect, from the zone-boundary point k = (1, 0, 0) to a point near k = (1, 0.35, −0.5). The least direct gap lies at a point near k = (0.33, 0, 0.33). Here k is in the reciprocal axes of the conventional cell.", "Without a U, the gap in r²SCAN of a compound with moments on an open d shell can be several times too narrow."]}, "run_times": {"relaxation_and_ground_state": ["The learned potential PET-OMat, first guess at the structure, which DFT may not use (6 atoms): 9 s on 4 vCPUs (AMD EPYC).", "r²SCAN single point, 14 runs: from 8 s (6 atoms, 200 k-points, light settings) to 25 s (6 atoms, 392 k-points, spin-polarised) on 4 vCPUs (AMD EPYC), summing to 3.3 min.", "r²SCAN single point, 4 runs (12 atoms, 100 k-points, spin-polarised, light settings): 6 to 9 s each on 16 vCPUs (AMD EPYC), summing to 29 s.", "r²SCAN relaxation (6 atoms, 200 k-points, spin-polarised, 9 steps): 16 s on 16 vCPUs (AMD EPYC).", "r²SCAN relaxation (6 atoms, 100 k-points, spin-polarised, 7 steps): 23 s on 4 vCPUs (AMD EPYC).", "r²SCAN single point with band energies (6 atoms, 392 k-points, bands at 165 k-points, spin-polarised): 16 s on 16 vCPUs (AMD EPYC).", "r²SCAN single point with band energies, 2 runs (6 atoms, 392 k-points, spin-polarised): 21 s (bands at 11 k-points) and 27 s (bands at 62 k-points) on 4 vCPUs (AMD EPYC).", "Together these used 35 vCPU-minutes."]}}